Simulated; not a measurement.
{"formula": "La3Cu4Al4", "space_group": "I-43m", "property": "relaxed structure and formation energy", "method": {"name": "r²SCAN", "program": "dft", "known_error": "On alloys and other crystals with few anions or none in our tests, it missed measured formation enthalpies by 0.05 eV per atom and volumes by 1.5% on average. Its competing phases and elements may have used any of our builds. Put on one zero, their energies agreed within 0.13 meV per atom in nine of ten, but about one magnetic run in fifty ended in another state."}, "notes": ["A learned potential took the relaxation's first steps, and DFT finished it. No distortion of lower symmetry was looked for, except any that an order of spins or orbitals brings, so the crystal may be unstable against one.", "The hull is built from a list of measured and predicted phases of these elements, in the same method. Most of those were relaxed by a learned potential and then loosely by DFT, which in a few left the potential's cell as it was.", "In our tests the cohesive energies of 22 transition metals missed by 0.4 eV per atom on average, and a compound carries its elements' errors in proportion.", "The states at the Fermi level are averaged over about 0.1 eV.", "The formation energy is relative to double hcp La, fcc Cu and fcc Al.", "Our list of phases has no other structure of this formula, so none was compared."], "structure": {"cell": {"a": 7.695}, "sites": [["La", "6b", 0, 0.5, 0.5], ["Cu", "8c", 0.185, 0.185, 0.185], ["Al", "8c", 0.366, 0.366, 0.366]], "relaxed_in": "r²SCAN", "before_relaxation": {"source": "a calculated one from the Alexandria database", "space_group": "I-43m", "cell": {"a": 7.724}, "sites": [["La", "6b", 0, 0.5, 0.5], ["Cu", "8c", 0.1851, 0.1851, 0.1851], ["Al", "8c", 0.3655, 0.3655, 0.3655]]}}, "values": {"formation_energy_eV_per_atom": -0.354, "energy_above_hull_meV_per_atom": 56, "cohesive_energy_eV_per_atom": 4.15, "band_gap_eV": 0.0, "states_at_fermi_level_per_eV_per_atom": 0.58, "unenhanced_sommerfeld_coefficient_mJ_per_K2_per_mol_of_atoms": 1.36, "density_g_per_cm3": 5.68, "volume_Å3_per_atom": 20.71, "magnetic_order": "none", "dimensions_of_bonding": 3, "is_polar": false, "nearest_neighbours_Å": {"Cu–Al": 2.41, "La–Cu": 3.15}, "neighbours": {"La": "8 Cu (4 at 3.15 and 4 at 3.71 Å), 4 Al at 3.17 Å and 4 La at 3.85 Å", "Cu": "4 Al (1 at 2.41 and 3 at 2.52 Å) and 6 La (3 at 3.15 and 3 at 3.71 Å)", "Al": "4 Cu (1 at 2.41 and 3 at 2.52 Å), 3 Al at 2.92 Å and 3 La at 3.17 Å"}, "lowest_mixture_of_other_formulas": [{"formula": "LaCuAl", "space_group": "Pnma", "share_of_atoms": 0.636, "formation_energy_eV_per_atom": -0.386, "structure_is_by_analogy": true}, {"formula": "La2Cu5Al5", "space_group": "Pmmm", "share_of_atoms": 0.364, "formation_energy_eV_per_atom": -0.451, "structure_is_from": "Alexandria"}], "energy_above_that_mixture_meV_per_atom": 56}, "notes_on_the_results": {"notes": ["No lower state came from starting with parallel or opposed spins."]}, "run_times": {"relaxation_and_ground_state": ["The learned potential PET-MAD, first guess at the structure, which DFT may not use (11 atoms): 12 s on 4 vCPUs (AMD EPYC).", "r²SCAN single point, 7 runs (11 atoms): from 7 s (6×6×6 k-mesh, light settings) to 24 s (6×6×6 k-mesh, spin-polarised, light settings) on 4 vCPUs (AMD EPYC), summing to 99 s.", "r²SCAN single point, 2 runs (22 atoms, 108 k-points, spin-polarised, light settings): 11 to 24 s each on 16 vCPUs (AMD EPYC).", "r²SCAN relaxation (11 atoms, 6×6×6 k-mesh, 5 steps): 18 s on 4 vCPUs (AMD EPYC).", "r²SCAN single point with band energies (11 atoms, 6×6×6 k-mesh, bands at 50 k-points): 19 s on 4 vCPUs (AMD EPYC).", "Together these used 19 vCPU-minutes."]}}